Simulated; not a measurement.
{"formula": "CaGa2Se4", "space_group": "Fddd", "property": "point defect", "of": {"defect": "Ga on Se's site", "site": ["Se", "32h", 0.0021, 0.0932, 0.2486]}, "method": {"name": "r²SCAN supercell at one k-point, searched from several starting structures in PBEsol, corrected for its size, and set against HSE06's band edges", "program": "VASP 6.6.1, with our DFT code for the band edges and the permittivity, and pydefect 0.10.1 for the correction"}, "notes": ["The remaining notes are on the crystal's structure and ground state.", "The gap in r²SCAN is typically 20 to 30% too narrow, by our tests."], "caution": "Some of these results are doubtful; see the notes after them.", "values": {"host_band_gap_eV": 3.03, "stable_charges": [3, 2, 1, -1, -2, -3], "further_charges_may_be_stable": true, "transition_levels": [{"charges": "+3/+2", "above_valence_band_eV": 0.35, "below_conduction_band_eV": 2.69}, {"charges": "+2/+1", "above_valence_band_eV": 1.17, "below_conduction_band_eV": 1.86}, {"charges": "+1/-1", "above_valence_band_eV": 1.66, "below_conduction_band_eV": 1.37}, {"charges": "-1/-2", "above_valence_band_eV": 2.18, "below_conduction_band_eV": 0.85}, {"charges": "-2/-3", "above_valence_band_eV": 3.01, "below_conduction_band_eV": 0.02}], "formation_energy_with_fermi_level_at_valence_band_top_eV": {"+3": 0.48, "+2": 0.83, "+1": 2.0, "0": 3.75, "-1": 5.33, "-2": 7.5, "-3": 10.52}, "formation_energy_with_fermi_level_in_mid_gap_eV": 3.52, "growth_for_these_energies": {"favours_the_defect": "most", "chemical_potentials_from_elements_at_0_K_eV": {"Ga": -0.58, "Se": -0.81}, "in_equilibrium_with": ["solid CaSe from the Materials Project", "solid GaSe from the Materials Project"]}, "opposite_growth": {"chemical_potentials_from_elements_at_0_K_eV": {"Ga": -1.79, "Se": 0.0}, "in_equilibrium_with": ["elemental Se", "solid CaSe from the Materials Project"], "adds_to_formation_energy_eV": 2.02}, "unpaired_electrons": {"+3": 0, "+2": 1, "+1": 0, "-1": 0, "-2": 1, "-3": 0}, "capture_of_a_carrier": {"charge_before": -1, "captures": "hole", "zero_phonon_line_eV": 1.58, "relaxation_energy_eV": 0.43, "mean_phonon_energy_meV": 20, "huang_rhys_factor": 21.4, "classical_barrier_to_nonradiative_capture_eV": 0.77, "emission_peak_if_radiative_eV": 1.15, "emission_width_at_300_K_eV": 0.36}}, "structure": {"origin_choice": 2, "cell": {"a": 12.737, "b": 21.107, "c": 21.213}, "sites": [["Ca", "8a", 0.125, 0.125, 0.125], ["Ca", "8b", 0.125, 0.125, 0.625], ["Ca", "16g", 0.125, 0.125, 0.3729], ["Ga", "32h", 0.0848, 0.3044, 0.2497], ["Ga", "32h", 0.1237, 0.2612, 0.7506], ["Se", "32h", 0.0021, 0.0932, 0.2486], ["Se", "32h", 0.016, 0.083, 0.7514], ["Se", "32h", -0.0016, 0.2502, 0.1631], ["Se", "32h", 0.0016, 0.2501, 0.6636]], "relaxed_in": "r²SCAN", "starting_structure": "a measured one from the Crystallography Open Database"}, "ground_state": {"method": "r²SCAN", "program": "our DFT code", "energy_above_hull_meV_per_atom": 0, "magnetic_order": "none"}, "notes_on_the_results": {"notes": ["Charges from +3 to −3 were calculated, in a supercell of 56 atoms whose images lie 12.3 Å apart. There, at one mean-value k-point, away from Γ, VASP relaxed 24 defect structures with PBEsol, and then, with r²SCAN, the best at each charge that the defect held. A relaxation stops, often at its first step in the second functional, once it is predicted to gain under 4 meV more in the first or 8 meV in the second, and that gain is counted. One that runs out of steps may have up to 50 meV left. The size correction (after Kumagai and Oba) uses a static permittivity of 9.8 to 12.6 by axis. Of three sites it is on the one that is lowest at a charge of −3, by 0.45 and 0.56 eV in PBEsol. Its other charges were started only there, and on another site its levels may differ. Of the four sites that Se has, only three were calculated.", "Aligned by the mean electrostatic potential, HSE06's valence-band top lies 0.28 eV below r²SCAN's, and its conduction-band bottom 0.31 eV above r²SCAN's, whose gap is 2.44 eV with the supercell's settings. Unless it is said below, a deep level stays put while those edges move, so its depth changes by that edge's shift.", "The level (+1/−1) takes more than one electron at once, but there the charge 0 lies 0.08 eV higher, so near that a negative U isn't shown.", "At a charge of −3, it has 3 Ga at 2.36 to 2.44 Å and 1 Ca at 2.91 Å, where Se had 2 Ga at 2.38 to 2.43 Å and 2 Ca at 3.13 Å (of which 1 Ca is now 3.66 Å away), and lies 0.6 Å off the site, and one Ga atom has moved 1.4 Å towards the defect's site. At a charge of −2, with one unpaired electron and 53% of the atoms' spin on one Ga, it has 3 Ga at 2.36 to 2.43 Å and 2 Ca at 3.21 to 3.31 Å, where Se had 2 Ga at 2.38 to 2.43 Å and 2 Ca at 3.13 Å, and one Ga atom has moved 1.2 Å towards the defect's site. At a charge of −1, it has 2 Ga at 2.48 Å and 2 Ca at 3.08 to 3.30 Å, where Se had 2 Ga at 2.38 to 2.43 Å and 2 Ca at 3.13 Å, and lies 0.4 Å off the site, and one Ga atom has moved 0.8 Å off its site. At a charge of +1, it has 2 Se at 2.68 to 3.23 Å and 3 Ga at 2.73 to 3.01 Å, where Se had 2 Ga at 2.38 to 2.43 Å, 2 Ca at 3.13 Å and 1 Se at 3.41 Å (of which 2 Ca are now 3.34 to 3.54 Å away), and lies 1.1 Å off the site, and 2 Ga atoms have moved 0.6 to 0.7 Å off their sites. At a charge of +2, with one unpaired electron and 54% of the atoms' spin on two Ga, it has 2 Ga at 2.48 to 3.07 Å, 2 Se at 2.51 to 2.73 Å and 1 Ca at 3.30 Å, where Se had 2 Ga at 2.38 to 2.43 Å and 2 Ca at 3.13 Å (of which 1 Ca is now 4.35 Å away and 1 Ga is now 4.55 Å away), and lies 1.5 Å off the site, and 2 Ga atoms have moved 0.9 to 1.0 Å off their sites.", "At a charge of −1 the defect can capture a hole from the valence-band top, which frees 1.58 eV. The atoms then move, by 8.4 amu^½ Å in mass-weighted distance, and give 0.43 eV to phonons, so the emission peaks at 1.15 eV. Of that relaxation, 0.12 eV is the correction for the cell's size, mostly for the ions' polarisation beyond it. The motion and its forces are only those within the cell. By the forces that set off that motion, the phonons' mean energy is 20 meV, and so the Huang–Rhys factor is 21. That makes the band 0.22 eV wide at half its height in the cold, and 0.36 eV at 300 K. The two states' parabolas cross 0.77 eV up, which is the classical barrier to capture without light. Any error in HSE06's gap passes into these energies. This capture is at the level (0/−1), 1.58 eV above the valence-band top and 1.45 eV below the conduction-band bottom. That isn't among the levels above, since the state at a charge of 0 misses being stable by 0.08 eV where it comes nearest. In that state, with one unpaired electron and 54% of the atoms' spin on two Ga and one Se, it has 3 Ga at 2.52 to 3.12 Å, 1 Se at 2.81 Å and 1 Ca at 3.14 Å, where Se had 2 Ga at 2.38 to 2.43 Å and 2 Ca at 3.13 Å (of which 1 Ca is now 3.65 Å away), and lies 0.9 Å off the site, and 2 Ga atoms have moved 0.6 to 0.7 Å off their sites. Stiff modes rule the phonons' mean energy, so the Huang–Rhys factor is a lower bound. In our tests in GaN, this method's emission peaks were 0.15 to 0.9 eV too low.", "That near the conduction-band bottom, and at so high a charge, (−2/−3) may not lie in the gap at all, given the error of the correction for the cell's size.", "A separate search, for the crystal's doping limits, found this defect lower, with a formation energy at the valence-band top of 0.06 eV at a charge of +3, 1.36 eV at +1 and 5.07 eV at −1, though perhaps on another site. So a stable charge or a level may be missing or wrong here.", "The level (−2/−3) lies inside r²SCAN's own conduction band, and would leave the gap if it moved with that edge to HSE06's. Its structure at a charge of +3 isn't described here, and may differ by bonds that are broken or made. No charge more positive than +3 was calculated, though it may reach one, so a level may be missing, and the formation energy too high. Only the nearest neighbours are listed, so longer bonds may be left out. HSE06 often makes so wide a gap too narrow, by a few tenths of an eV or, in the widest, by over 2 eV, so levels may lie further from one edge or both than is given, and one just inside the true gap may be missed. The edges' error also passes into the formation energies of charged states, and of those with a shallow or localised carrier.", "The remaining notes are on the crystal's structure and ground state.", "An estimate puts this formula's other structure higher. It rests on a stored DFT result in our DFT code's r²SCAN+rVV10, shifted by a fit to the scale of our DFT code's r²SCAN. Only the shift depends on a structure that a learned potential relaxed."], "on_the_method": {"known_error": "This sort of defect wasn't checked systematically, but donors' levels deeper than 0.1 eV were 0.4 eV from measured ones on average, and anion vacancies' 0.6 eV; formation energies were 0.5 eV off for Schottky and Frenkel pairs, nearly all in halides, and a like calculation of neutral oxygen vacancies was 0.8 eV off."}}, "run_times": {"this_property": ["Our DFT code, r²SCAN single point (56 atoms, 2×2×2 k-mesh): 39 s on 4 vCPUs (AMD EPYC).", "Our DFT code, HSE06 single point with band energies (56 atoms, 4 k-points, bands at 3 k-points): 15 min on 32 vCPUs (AMD EPYC).", "Our DFT code, r²SCAN single point with band energies (56 atoms, 3×3×3 k-mesh, bands at 4 k-points): 35 s on 16 vCPUs (AMD EPYC).", "Our DFT code, r²SCAN DFPT Γ-point phonons, permittivity and Born charges with their ground state (56 atoms, 16 k-points, further k-points of its own for the field's response): 9.6 min on 16 vCPUs (AMD EPYC).", "pydefect, finite-size charge corrections, 28 runs: 2 to 4 s each on 4 vCPUs (AMD EPYC), summing to 72 s.", "Its runs, timed or not, include those on the perfect crystal, and any on an element, but not those behind its hull of competing phases."]}}